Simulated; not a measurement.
{"formula": "Ti4CuAlN2", "space_group": "P-6m2", "property": "plasma frequency and Fermi velocity", "method": {"name": "r²SCAN", "program": "The DFT code and BoltzTraP2 26.3.1", "known_error": "In our tests on 28 metals, its plasma frequencies missed the measured ones by 13% in the median and were mostly too high, most of all in the magnets Fe and FeSn, at 1.7 and 2.6 times the measured."}, "notes": ["BoltzTraP2 interpolated the bands from 156 irreducible k-points. The sums over the Fermi surface are at 300 K, without spin–orbit coupling. The plasma frequency is Drude's, unscreened. All electrons are taken to have one mean free path λ, which isn't calculated. Correlations that make electrons heavier are left out."], "values": {"plasma_frequency_eV": 3.11, "rms_fermi_velocity_1e5_m_per_s": 2.87, "resistivity_times_mean_free_path_1e-16_ohm_m2": 16.2, "lowest_plasma_frequency_eV": 2.15, "highest_plasma_frequency_eV": 3.49, "resistivity_times_mean_free_path_along_best_axis_1e-16_ohm_m2": 13.9, "resistivity_times_mean_free_path_along_worst_axis_1e-16_ohm_m2": 24.0}, "structure": {"cell": {"a": 2.973, "c": 13.288}, "sites": [["Ti", "2g", 0, 0, 0.3317], ["Ti", "2h", "1/3", "2/3", 0.1567], ["Cu", "1a", 0, 0, 0], ["Al", "1d", "1/3", "2/3", 0.5], ["N", "2i", "2/3", "1/3", 0.2436]], "relaxed_in": "r²SCAN", "starting_structure": "a calculated one from the Open Quantum Materials Database"}, "ground_state": {"method": "r²SCAN", "program": "dft", "energy_above_hull_meV_per_atom": 65, "magnetic_order": "none"}, "notes_on_the_results": {"notes": ["The plasma frequency is 3.49 eV in the ab plane and 2.15 along c, with a root mean square of 3.11. On their own k-mesh, these sums have 0.57 states per eV and atom at the Fermi level.", "The resistivity times λ is 13.9 × 10⁻¹⁶ Ω m² in the ab plane and 24.0 along c, with a harmonic mean of 16.2."]}, "run_times": {"this_property": ["r²SCAN single point with band energies, 2 runs (8 atoms, 507 k-points): 15 s (bands at 156 k-points) and 20 s (bands at 90 k-points) on 4 vCPUs (AMD EPYC).", "r²SCAN single point with band energies (8 atoms, 507 k-points, bands at 320 k-points): 11 s on 16 vCPUs (AMD EPYC).", "BoltzTraP2, band interpolation and Boltzmann transport, 2 runs (8 atoms, 5 bands): 3 s (90 irreducible k-points) and 3 s (156 irreducible k-points) on 4 vCPUs (Intel Xeon).", "Together these used 5.7 vCPU-minutes."]}}